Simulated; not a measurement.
{"step": "TaBr5* → TaBr4* + Br*", "covered_by": "N(CH3)2*, 6 in the cell, or 3.9 a nm²", "face": "TaSi₂(10-12)", "about": "Part of a network of reactions for the thermal atomic layer deposition of TaSi2 on itself. The slab was cut from the crystal at rev-vdW-DF2's lattice (a = 4.800, c = 6.586 Å), and is 7.6 Å thick, with its lowest 52% of atoms held and Si outermost. In rev-vdW-DF2 it had the lowest surface energy of 24 endings of 6 low-index faces that aren't polar, each in its smallest cell, at chemical potentials midway between those of the film's equilibria with its two neighbouring solids. In rev-vdW-DF2's tests of this slab with Cl, CO and an adatom, a finer k-mesh than the energies' moved an energy of adsorption by up to 0.009 eV (0.6%), a wider cell (where the site was the same) by 0.01 eV (0.7%), and more held layers by 0.06 eV (3.8%), where the percentages are of those energies' mean size.", "method": "Plane-wave PAW DFT in our DFT code. rev-vdW-DF2 made the structures and vibrations, from starts that learned potentials proposed, and r²SCAN+rVV10, optB88-vdW and RPBE are single points on those structures. optB88-vdW is close kin to rev-vdW-DF2, so their agreement shows little. RPBE has no dispersion, so it binds large fragments too weakly, to the slab and to each other. A star marks what is adsorbed. Energies are electronic, with no zero-point energy unless they say so. PET-MAD ran with D3 dispersion. The slab is Ta27Si60, with its lowest 45 atoms held, in a cell of 1.53 nm² by 27.5 Å, with a dipole correction. Its k-mesh is 2×2 shifted for structures and 3×3 shifted for energies, which are extrapolated from a Gaussian smearing of 0.2 eV. Each energy had a search for lower electronic states. rev-vdW-DF2's also tested for a magnet, and the other methods have spin only where it found one. In a bond or a structure the slab's atoms are marked (s) and the layer's (l), and z is from the slab's highest atom under the layer alone. Atoms count as bonded within 1.22 times the sum of their covalent radii plus 0.1 Å, and hollows of different stacking aren't told apart. Wavenumbers are with the slab held still, so by the reduced mass the stretch of a bond to one of its atoms is too low, by up to about half where that atom is much the lighter. The layer is held still too, so the stretch of a heavy atom's bond to one of its light atoms can be several times too low. The layer's copies are spectators, and whatever the equation names is added to them. Every structure has that same count, which stay whole on the slab but are arranged anew, and its energy is taken against the layer alone, as its own search arranged it, which needn't be the lowest way. What is added can squeeze the spectators into the rest of a small cell, which can cost more than on a wide face at this coverage. Only a metal atom that is added, bare or in a complex, may bond to spectators, and not if one of its ligands is their like. Any other bond to one counts as another species, and so as another step. Whether such a layer would form, or last at a process's temperature, isn't tested here. Each reactant and product is at its lowest found, in a cell of its own with the whole layer. But TaBr5* was sought by landing the free molecule, so a lower form may lie behind a barrier. A path may pass through such a form, and the values still count from the given one.", "the_layer_alone_in_rev-vdW-DF2": {"copies_by_their_bonds": {"N to 1 Si and 1 Ta": 3, "N to 1 Si": 3}}, "search": "The learned potential PET-MAD began 18 scans and 40 guesses with the bonds half made, tried tops in 64 further arrangements of the spectators, and refined the lowest. A further search put DFT's top on the clean face among the spectators. DFT tried only the lowest few paths, and a lower one may exist. Moves between sites, of the spectators too, are taken to be faster than the step.", "known_errors": ["Against 15 barriers of small molecules on Ru, Rh, Ir and NiAl, derived from measurements (three are those of functionals that match molecular beams, one of them RPBE), the mean absolute error was 0.41 eV (46% of the mean size) in rev-vdW-DF2, 0.50 (55%) in r²SCAN+rVV10, 0.35 (39%) in optB88-vdW and 0.16 (18%) in RPBE. On average rev-vdW-DF2 put the 7 from the gas 0.56 eV (77%) too low, the 5 splittings on the surface 0.29 eV (31%) too low and the 3 recombinations 0.28 eV (22%) too high. In rev-vdW-DF2, 29 differences between them of over 0.2 eV (0.87 on average) were 58% off, and 86% had the right sign. So rev-vdW-DF2 missed our pass mark (0.2 eV and 25%, with differences under 50% off and 85% right in sign). RPBE met it. Trends between faces are barely tested. No measured case had a halogen, a precursor or a large ligand, or was on Mo or a silicide.", "In all 26 whole reactions that were checked against tabulated enthalpies (of metal halides, carbonyls and RuO₄), all four methods put the way from the gaseous precursor to the film too far uphill, by a mean 1.6 to 1.9 eV a molecule (47% to 57% of the mean size). Their spread doesn't show this error, and how it's shared among the steps is unknown.", "That check is of clean faces. Among spectators only two values were checked, water's binding among O on Ru and CO's barrier to burning among O on Rh (with 0.44 of a layer, against the measured 0.5), and the mean absolute error was 0.18 eV (20% of the mean size) in rev-vdW-DF2, 0.33 (37%) in r²SCAN+rVV10, 0.18 (21%) in optB88-vdW and 0.27 (30%) in RPBE. These are too few for a pass.", "A lower arrangement may exist. A fragment that is no step's reactant has seldom had such a start.", "Of 161 random states and tops on covered faces, a search twice as long from another seed found one lower by over 0.1 eV for 29 (18%), by 1.12 eV at most, and only a higher one for 25. It found one for 1 of the 2 that had none.", "In 14 random cases with no spin in the narrower cells, VASP's r²SCAN+rVV10 gave the saddles' heights over their two ends within 0.008 eV of this program's on average (1.0% of their mean size), and 0.04 eV at worst."], "outcome": "The top is a saddle that was converged on DFT's forces, with a negative curvature along its mode. DFT relaxations from its two sides gave the structures before and after it. Those could stop at 0.05 eV/Å, so either may be a shelf and no true minimum.", "top_above_the_reactants_eV": {"covered": {"rev-vdW-DF2": 0.65, "r²SCAN+rVV10": 0.4, "optB88-vdW": 0.66, "RPBE": 1.57, "range": "1.17 eV, 143% of their mean size (0.26 eV without RPBE)"}, "clean": {"rev-vdW-DF2": 0.18, "r²SCAN+rVV10": 0.21, "optB88-vdW": 0.13, "RPBE": 0.32}}, "top_above_the_free_molecule_eV": {"covered": {"rev-vdW-DF2": -0.06, "r²SCAN+rVV10": -0.38, "optB88-vdW": -0.28, "RPBE": 1.7, "range": "2.08 eV, 344% of their mean size (0.32 eV without RPBE)", "signs": "differ, but only by RPBE's"}, "clean": {"rev-vdW-DF2": -1.98, "r²SCAN+rVV10": -2.01, "optB88-vdW": -1.86, "RPBE": -0.01}}, "rise_of_the_top_from_the_clean_face_eV": {"rev-vdW-DF2": 1.92, "r²SCAN+rVV10": 1.63, "optB88-vdW": 1.58, "RPBE": 1.7, "range": "0.34 eV, 20% of their mean size (0.34 eV without RPBE)", "signs": "agree"}, "rates": {"about": "By transition-state theory, at kT/h over the highest in free energy of the top and the two sides, with no tunnelling, diffusion or count of equivalent paths. Where two fragments meet, a constant is per site, and is to be multiplied by both coverages. The adsorbate's atoms vibrate harmonically on a rigid slab, with imaginary modes and those under 50 cm⁻¹ raised to that, which understates the entropy of what is loosely bound. They leave out the layer's own vibrations and the entropy of its arrangements. The products apart have no energy here, so no rise to them is counted.", "°C": [200, 300, 400], "forward": {"rev-vdW-DF2_zero_point_change_to_the_top_eV": -0.01, "rev-vdW-DF2_prefactor_over_the_top_at_300_°C_per_s": "5.3e+12", "log10_rate_constant_per_s": {"rev-vdW-DF2": [6.0, 7.2, 8.0], "r²SCAN+rVV10": [8.6, 9.3, 9.8], "optB88-vdW": [5.8, 7.1, 7.9], "RPBE": [-3.8, -0.9, 1.1], "range": [12.4, 10.2, 8.7], "range_without_RPBE": [2.8, 2.2, 1.9]}}, "from_the_gas": {"about": "Of an ideal gas that is trapped at every collision, and then either leaves or takes this step, on 15 sites a nm². It assumes a free way to where the path begins, which may be a ready hole in the layer, so the real chance may be orders of magnitude lower.", "collisions_per_site_and_s_at_10_Pa": [3400.0, 3000.0, 2800.0], "log10_chance_per_collision_if_the_way_in_is_free": {"rev-vdW-DF2": [-4.4, -4.3, -4.2], "r²SCAN+rVV10": [-1.0, -1.5, -1.8], "optB88-vdW": [-2.0, -2.3, -2.5], "RPBE": [-23.1, -19.7, -17.3], "range": [22.1, 18.2, 15.5], "range_without_RPBE": [3.4, 2.8, 2.4]}}}, "in_rev-vdW-DF2": {"apart": {"TaBr5*": "it lies clear of the slab"}, "along_the_path": {"before": {"eV_against_the_top_on_the_structures_mesh": -0.58, "parting_Ta1–Br3_Å": 2.52, "bonded": "it lies clear of the slab"}, "top": {"eV_against_the_top_on_the_structures_mesh": 0.0, "parting_Ta1–Br3_Å": 3.2, "bonded": "Br to 1 Si and 1 Ta"}, "after": {"eV_against_the_top_on_the_structures_mesh": -0.16, "parting_Ta1–Br3_Å": 4.49, "bonded": "Br to 1 Si and 1 Ta"}}, "at_the_top": {"bonds_to_the_slab_Å": {"Br3–Si(s)": [2.64], "Br3–Ta(s)": [3.05]}, "own_bonds_Å": {"Ta1–Br2": 2.44, "Ta1–Br3": 3.2, "Ta1–Br4": 2.44, "Ta1–Br5": 2.44, "Ta1–Br6": 2.46}, "bader_charge_e": -0.65, "bader_charges_e": {"Ta1": 1.82, "Br2": -0.48, "Br3": -0.56, "Br4": -0.48, "Br5": -0.46, "Br6": -0.5}, "work_function_eV": {"the_layer_alone": 3.4, "with_it": 4.21}, "moment_of_the_cell_μB": 1.06, "wavenumbers_cm-1": "54i 14 19 27 38 42 48 59 67 77 79 87 90 101 211 243 256 257", "to_the_nearest_spectators_Å": ["Br3–H(l) 2.75", "Ta1–H(l) 3.12", "Br3–C(l) 3.32"], "structure_Å": "Ta1 0.00 0.00 4.40; Br2 2.25 0.93 4.58; Br3 0.60 -0.68 1.33; Br4 0.10 -2.43 4.61; Br5 -0.75 0.50 6.67; Br6 -1.87 1.17 3.31; Ta(s) 0.76 -2.00 -1.41; Si(s) 1.66 0.55 -0.75; H(l) -2.13 -1.02 1.43; H(l) 0.76 2.05 2.17; C(l) 3.88 -0.67 1.82"}}, "notes": ["TaBr5* is bound differently on the clean face (Ta to 4 Si and 2 Ta; Br to 1 Si (×2); Br to 1 Ta (×2)), so the two faces' values are of unlike states.", "The two faces' tops are bound in unlike ways, so their difference includes a change of path.", "In RPBE the reactant lies above the free molecule at this structure, so barriers and rates from that state mean little there."], "doubts": ["Some of these results are doubtful; see the notes after them."], "notes_on_the_results": {"doubts": ["On PET-MAD 6 of 56 starts of TaBr5* broke up, so it may split where it reaches the slab, as most of those starts put it in a ready hole in the layer. Its state is only the lowest that stayed whole.", "In rev-vdW-DF2 1 of 4 starts of TaBr5* on the clean face didn't stay as they were. The lowest of those became TaBr4* + Br*, 0.38 eV above the given state, which may be short-lived.", "The top, with the layer, moves an atom of the slab by about 0.77 Å, so it doesn't simply lie on the face as that was cut."]}, "run_times": ["a search for a fragment's layers with the learned potential PET-MAD (195 atoms): 5,855 s on 16 vCPUs (Intel Xeon).", "anneals by molecular dynamics, and relaxations with a learned potential, and not DFT (141 atoms): 106 s on one shared H100.", "relaxations with a learned potential, and not DFT (141 atoms): 1 s on one shared H100.", "rev-vdW-DF2 relaxation of a slab in our DFT code, 5 runs (141 atoms): 194 to 355 s each on 16 vCPUs (AMD EPYC, Intel Xeon).", "rev-vdW-DF2 single point on a slab in our DFT code, with a search for lower electronic states, 4 runs (141 to 147 atoms): 49 to 672 s each on 16 vCPUs (AMD EPYC, Intel Xeon).", "a search for a fragment's poses with the learned potential PET-MAD (93 atoms): 1,384 s on 16 vCPUs (AMD EPYC).", "a search for a step's saddles with the learned potential PET-MAD, 3 runs (93 to 147 atoms): 1,050 to 2,997 s each on 16 vCPUs (AMD EPYC, Intel Xeon).", "a search for a fragment's poses among spectators with the learned potential PET-MAD (147 atoms): 1,234 s on 16 vCPUs (Intel Xeon).", "rev-vdW-DF2 search for a saddle and its ends in our DFT code, with the learned potential PET-MAD choosing the steps, 4 runs (147 atoms): 554 to 3,131 s each on 16 vCPUs (AMD EPYC, Intel Xeon).", "r²SCAN+rVV10 single point on a slab in our DFT code, with a search for lower electronic states (141 atoms): 226 s on 16 vCPUs (AMD EPYC).", "optB88-vdW single point on a slab in our DFT code, with a search for lower electronic states (141 atoms): 87 s on 16 vCPUs (AMD EPYC).", "RPBE single point on a slab in our DFT code, with a search for lower electronic states (141 atoms): 222 s on 16 vCPUs (Intel Xeon).", "r²SCAN+rVV10 single point on a slab in our DFT code, with a search for lower electronic states, 2 runs (147 atoms): 595 to 673 s each on 32 vCPUs (Intel Xeon).", "optB88-vdW single point on a slab in our DFT code, with a search for lower electronic states, 2 runs (147 atoms): 209 to 548 s each on 32 vCPUs (AMD EPYC).", "RPBE single point on a slab in our DFT code, with a search for lower electronic states, 2 runs (147 atoms): 154 to 178 s each on 32 vCPUs (AMD EPYC).", "rev-vdW-DF2 force constants of an adsorbate by finite differences in our DFT code, 2 runs (147 atoms): 1,988 to 2,065 s each on 16 vCPUs (AMD EPYC, Intel Xeon).", "rev-vdW-DF2 single point on a slab in our DFT code, with a search for lower electronic states (147 atoms): 244 s on 32 vCPUs (AMD EPYC)."]}